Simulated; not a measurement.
{"material": "amorphous SiO₂/largely crystalline HfO₂ with an oxide layer of 75% Zr and 25% Na", "family": "dipole layers between amorphous silica and largely crystalline hafnia", "design": {"dopant": "Zr", "codopant": "Na", "share": 25}, "added_cations_1e14_per_cm2": {"Na": 1.81, "Zr": 5.44}, "method": "Learned potentials made this structure. NEP89 quenched the two films, and PET-MAD relaxed them, and then, with every mass set to 25 u, melted the middle of the stack at 5000 K, held it at 3200 K for 4.5 ps, cooled it to 1400 K in 9 ps and then to 100 K, and relaxed it. r²SCAN at 500 eV (PAW, Γ point, dipole correction) then relaxed it for up to 12 steps, towards 0.12 eV/Å. Atoms tagged 0 stayed where the potentials put them, and those tagged 2 moved as one body. The undoped stacks' and crystalline oxides' values were calculated beforehand in the DFT code, with the same PAW files. A threshold shift is the vacuum step of a blank, which is the same stack with a layer of HfO₂, less this stack's.", "check_against_measurements": "This method missed its check: for six elements, differences between mean shifts were 0.32 V off, where 0.25 was allowed and predicting no change gives 0.44. That supports a large change's direction, and not its size. The other quantities are unchecked. No measured shift was compared for Na. No measured shift was compared for Zr.", "limits": "There is no silicon channel, gate metal or fixed charge, and the layer was put at the interface by hand. The potentials have no explicit long-range electrostatics. PET-MAD's energies favour large dipoles more than r²SCAN's do, so it probably exaggerates differences between layers. The slab's free faces can set its gap. The melt's height is fixed by an assumed volume for each oxide, which the added thickness mostly repeats.", "note": "This is one small glass. Its step scatters from glass to glass by 0.6 to 1.2 V, depending on the layer, so only the mean of many is a prediction. A state's shares are as the DFT code divides it among the atoms, and another division would give other shares.", "zero_of_the_shifts": "The blank only adds HfO₂ to HfO₂, which should shift nothing, yet its vacuum step lies 0.26 ± 0.05 V from that of the stack with no layer, for an unknown cause. So the zero of these shifts is unsure by about that much, and those from the blank were mostly more negative than the measured ones.", "threshold_shift_of_all_cells_V": {"mean": -0.462, "standard_error": 0.076, "cells": 128, "mean_from_the_stack_with_no_layer": -0.198}, "r2SCAN": {"vacuum_step_hafnia_less_silica_eV": -1.408, "slab_gap_eV": 4.434, "highest_filled_state_shares": {"O": 0.96, "Si": 0.0, "Hf": 0.04, "Zr": 0.0, "Na": 0.0}, "lowest_empty_state_shares": {"O": 0.31, "Si": 0.01, "Hf": 0.04, "Zr": 0.63, "Na": 0.0}, "threshold_shift_V": 0.306, "largest_force_left_eV_per_angstrom": 0.096, "dopants": {"Na": {"effective_coordination_number": 4.37, "oxygen_bond_angstrom": 2.438, "share_of_its_oxygens_on_Si": 0.5, "share_of_its_oxygens_on_Hf": 0.5}, "Zr": {"effective_coordination_number": 5.11, "oxygen_bond_angstrom": 2.078, "share_of_its_oxygens_on_Si": 0.35, "share_of_its_oxygens_on_Hf": 0.62}}, "Si_O_Si_bridges": 43, "oxygens_on_one_Si": 10, "O_O_bonds": 0}, "structure_from_the_learned_potentials": {"cell_angstrom": [10.5, 10.5, 29.0], "elements": "O Si O Si O O Si Si O Si O Si O O O O Si O O O O Si Si O O O Si O O O O O Si O O O O Si O O O O Si O O Si Si Si O O O Si O O Si O O O O O O Si Si O O O O O Si Si Si Si O O O O O Hf O Hf O Hf O O O O Hf O O O Hf O O O Hf Hf O O O O O Hf O O O Hf O O O O O Hf Hf Hf Hf Hf Hf O O Hf O O O O Hf Hf O Hf O O Hf O Hf O O O O Hf Hf Hf O O O O Zr O O O Zr O O Na Zr O O Na O O O O Zr Zr O O Zr", "tags": "110001111000001110101000011001101010100010010100000011001001111111111100121211121111221212211211111221221222122112122122212212122222111122121211111111111111111111111", "positions_angstrom": [[3.359, 8.322, 13.714], [6.995, 2.472, 11.378], [5.775, 4.204, 5.76], [0.482, 7.724, 6.403], [7.397, 4.171, 7.77], [2.664, 3.636, 10.18], [5.505, 0.111, 10.95], [2.218, 8.972, 12.764], [7.07, 3.787, 12.295], [7.151, 4.893, 6.323], [1.87, 5.605, 8.638], [2.647, 4.184, 8.649], [4.549, 8.046, 6.661], [10.038, 4.964, 7.634], [7.146, 2.833, 9.832], [6.008, 5.963, 11.389], [5.893, 6.981, 10.14], [0.224, 9.252, 5.859], [7.355, 7.758, 10.082], [6.677, 8.81, 7.774], [5.602, 1.661, 11.457], [1.114, 0.074, 6.311], [10.056, 5.0, 6.003], [2.691, 8.866, 8.564], [0.391, 0.531, 7.679], [1.799, 5.464, 11.909], [1.831, 3.834, 11.557], [0.072, 7.45, 7.979], [1.223, 1.496, 5.53], [10.224, 6.089, 10.149], [9.091, 9.649, 11.855], [8.544, 4.627, 5.499], [3.383, 8.93, 10.042], [0.797, 4.043, 5.523], [2.267, 2.7, 12.596], [3.434, 2.932, 5.814], [6.758, 10.29, 9.927], [5.918, 7.465, 7.292], [4.088, 4.281, 7.913], [10.306, 6.548, 5.521], [5.649, 3.641, 15.912], [8.363, 1.619, 7.864], [0.286, 5.98, 8.659], [0.117, 1.142, 12.664], [2.669, 10.062, 6.365], [6.242, 5.111, 12.768], [9.507, 0.617, 8.487], [7.537, 9.067, 9.119], [5.611, 6.534, 8.584], [2.092, 7.518, 6.351], [8.942, 9.605, 8.592], [4.738, 3.371, 6.717], [8.208, 1.611, 11.966], [9.88, 1.021, 10.037], [7.131, 2.637, 8.254], [1.788, 3.089, 7.776], [0.141, 3.856, 11.506], [5.706, 2.26, 7.487], [6.842, 6.506, 6.355], [3.213, 3.681, 15.264], [4.086, 10.394, 10.185], [9.478, 0.693, 11.581], [4.566, 4.536, 15.008], [4.599, 7.91, 10.366], [4.842, 4.581, 13.397], [2.273, 8.605, 11.167], [5.597, 9.743, 12.288], [0.732, 8.629, 13.298], [1.631, 1.326, 13.202], [0.167, 5.521, 11.595], [1.808, 2.898, 6.139], [3.081, 8.616, 6.999], [1.665, 8.724, 16.179], [1.958, 9.035, 23.497], [3.623, 2.826, 17.699], [5.458, 9.033, 23.493], [5.473, 7.979, 19.494], [0.332, 6.732, 19.438], [7.139, 8.004, 17.56], [3.709, 2.636, 23.059], [8.908, 0.333, 19.83], [3.695, 1.462, 19.362], [5.019, 1.108, 15.113], [0.38, 3.034, 17.569], [3.711, 4.105, 21.668], [7.211, 4.104, 21.677], [5.42, 4.123, 18.112], [1.967, 6.592, 23.442], [2.008, 7.959, 19.608], [0.208, 4.108, 21.681], [7.208, 2.631, 23.064], [0.004, 8.113, 18.048], [5.416, 0.141, 19.716], [8.958, 6.591, 23.449], [3.73, 6.86, 19.37], [0.138, 1.579, 19.287], [5.256, 8.87, 15.83], [6.994, 5.435, 17.653], [1.949, 5.419, 19.859], [1.962, 3.784, 23.489], [7.213, 1.379, 21.478], [5.499, 9.313, 17.891], [3.717, 6.633, 21.483], [0.201, 1.382, 21.483], [1.953, 2.706, 19.607], [5.461, 5.222, 21.965], [0.206, 9.354, 21.683], [7.212, 6.632, 21.486], [7.143, 2.921, 17.782], [3.707, 9.353, 21.677], [8.957, 3.783, 23.497], [6.869, 1.876, 15.971], [1.987, 4.139, 18.214], [3.71, 7.884, 23.07], [1.794, 9.417, 18.11], [0.208, 7.887, 23.077], [8.959, 5.224, 21.973], [0.463, 0.36, 17.767], [5.46, 1.34, 23.429], [7.209, 7.884, 23.073], [3.708, 1.378, 21.477], [8.998, 2.824, 19.272], [7.211, 9.351, 21.679], [5.46, 6.589, 23.443], [0.287, 7.075, 16.273], [0.207, 2.636, 23.067], [5.402, 2.7, 19.544], [5.46, 10.467, 21.96], [0.211, 6.634, 21.491], [8.957, 9.035, 23.501], [1.957, 10.471, 21.966], [5.456, 3.781, 23.49], [7.092, 6.71, 19.223], [3.536, 0.269, 17.599], [0.47, 5.548, 17.793], [8.938, 5.942, 19.718], [1.957, 1.344, 23.434], [8.957, 10.471, 21.967], [7.267, 1.501, 19.335], [1.962, 5.224, 21.967], [2.035, 0.166, 19.842], [8.955, 1.34, 23.44], [9.061, 5.708, 16.109], [5.522, 5.44, 19.791], [6.05, 9.811, 14.202], [1.674, 1.354, 14.831], [7.275, 8.209, 13.999], [4.793, 6.065, 15.539], [3.37, 7.606, 15.592], [9.718, 6.223, 12.67], [6.735, 0.489, 17.511], [10.06, 0.506, 15.677], [9.283, 8.162, 13.174], [8.659, 2.86, 15.77], [1.893, 6.257, 15.5], [8.961, 4.098, 13.82], [2.536, 0.079, 12.761], [7.136, 5.665, 13.997], [9.331, 8.013, 15.22], [3.698, 5.353, 17.991], [9.024, 3.964, 17.4], [7.444, 6.892, 15.672], [7.572, 0.464, 14.743], [3.693, 8.145, 17.72], [3.336, 1.755, 15.909]]}, "structure_after_r2SCAN": {"cell_angstrom": [10.5, 10.5, 29.0], "elements": "O Si O Si O O Si Si O Si O Si O O O O Si O O O O Si Si O O O Si O O O O O Si O O O O Si O O O O Si O O Si Si Si O O O Si O O Si O O O O O O Si Si O O O O O Si Si Si Si O O O O O Hf O Hf O Hf O O O O Hf O O O Hf O O O Hf Hf O O O O O Hf O O O Hf O O O O O Hf Hf Hf Hf Hf Hf O O Hf O O O O Hf Hf O Hf O O Hf O Hf O O O O Hf Hf Hf O O O O Zr O O O Zr O O Na Zr O O Na O O O O Zr Zr O O Zr", "tags": "110001111000001110101000011001101010100010010100000011001001111111111100121211121111221212211211111221221222122112122122212212122222111122121211111111111111111111111", "positions_angstrom": [[3.307, 8.315, 13.63], [6.947, 2.471, 11.354], [5.775, 4.204, 5.76], [0.482, 7.724, 6.403], [7.397, 4.171, 7.77], [2.676, 3.642, 10.179], [5.473, 0.123, 10.889], [2.146, 8.945, 12.701], [6.996, 3.769, 12.297], [7.151, 4.893, 6.323], [1.87, 5.605, 8.638], [2.647, 4.184, 8.649], [4.549, 8.046, 6.661], [10.038, 4.964, 7.634], [7.144, 2.857, 9.826], [5.974, 5.945, 11.344], [5.878, 6.993, 10.127], [0.224, 9.252, 5.859], [7.343, 7.769, 10.092], [6.677, 8.81, 7.774], [5.552, 1.672, 11.4], [1.114, 0.074, 6.311], [10.056, 5.0, 6.003], [2.691, 8.866, 8.564], [0.391, 0.531, 7.679], [1.749, 5.434, 11.929], [1.8, 3.819, 11.528], [0.072, 7.45, 7.979], [1.223, 1.496, 5.53], [10.211, 6.102, 10.142], [9.028, 9.643, 11.775], [8.544, 4.627, 5.499], [3.372, 8.934, 10.027], [0.797, 4.043, 5.523], [2.206, 2.668, 12.559], [3.434, 2.932, 5.814], [6.738, 10.308, 9.884], [5.918, 7.465, 7.292], [4.088, 4.281, 7.913], [10.306, 6.548, 5.521], [5.556, 3.64, 15.785], [8.363, 1.619, 7.864], [0.286, 5.98, 8.659], [0.03, 1.13, 12.662], [2.669, 10.062, 6.365], [6.164, 5.101, 12.722], [9.507, 0.617, 8.487], [7.537, 9.067, 9.119], [5.611, 6.534, 8.584], [2.092, 7.518, 6.351], [8.942, 9.605, 8.592], [4.738, 3.371, 6.717], [8.151, 1.6, 11.942], [9.871, 1.034, 10.029], [7.131, 2.637, 8.254], [1.788, 3.089, 7.776], [0.115, 3.832, 11.413], [5.706, 2.26, 7.487], [6.842, 6.506, 6.355], [3.107, 3.687, 15.186], [4.05, 10.408, 10.142], [9.419, 0.692, 11.55], [4.456, 4.538, 14.91], [4.596, 7.927, 10.351], [4.734, 4.594, 13.298], [2.237, 8.585, 11.115], [5.552, 9.742, 12.213], [0.658, 8.575, 13.21], [1.555, 1.307, 13.158], [0.126, 5.49, 11.573], [1.808, 2.898, 6.139], [3.081, 8.616, 6.999], [1.605, 8.73, 16.058], [1.874, 9.054, 23.354], [3.562, 2.836, 17.589], [5.374, 9.052, 23.35], [5.397, 7.987, 19.382], [0.248, 6.738, 19.294], [7.086, 8.035, 17.462], [3.625, 2.654, 22.917], [8.823, 0.341, 19.688], [3.62, 1.475, 19.231], [4.956, 1.111, 14.994], [0.293, 3.046, 17.459], [3.627, 4.124, 21.526], [7.126, 4.123, 21.535], [5.343, 4.14, 17.991], [1.883, 6.611, 23.299], [1.92, 7.966, 19.472], [0.124, 4.127, 21.538], [7.124, 2.65, 22.921], [-0.089, 8.124, 17.914], [5.325, 0.147, 19.585], [8.874, 6.61, 23.306], [3.648, 6.876, 19.239], [0.062, 1.595, 19.148], [5.201, 8.858, 15.733], [6.896, 5.47, 17.506], [1.864, 5.428, 19.72], [1.878, 3.802, 23.346], [7.128, 1.398, 21.335], [5.428, 9.322, 17.789], [3.633, 6.652, 21.34], [0.117, 1.401, 21.34], [1.877, 2.722, 19.473], [5.377, 5.241, 21.823], [0.122, 9.372, 21.541], [7.127, 6.65, 21.344], [7.068, 2.952, 17.659], [3.623, 9.372, 21.534], [8.872, 3.801, 23.354], [6.797, 1.893, 15.853], [1.914, 4.148, 18.077], [3.626, 7.903, 22.927], [1.691, 9.426, 17.98], [0.124, 7.906, 22.934], [8.874, 5.242, 21.83], [0.374, 0.376, 17.63], [5.376, 1.358, 23.286], [7.124, 7.902, 22.931], [3.623, 1.397, 21.335], [8.915, 2.835, 19.152], [7.126, 9.37, 21.536], [5.376, 6.608, 23.3], [0.226, 7.084, 16.137], [0.123, 2.654, 22.924], [5.329, 2.713, 19.422], [5.375, 10.486, 21.817], [0.126, 6.653, 21.349], [8.872, 9.053, 23.358], [1.873, 10.489, 21.823], [5.372, 3.8, 23.347], [7.014, 6.724, 19.095], [3.464, 0.285, 17.461], [0.419, 5.569, 17.648], [8.858, 5.926, 19.57], [1.873, 1.362, 23.291], [8.873, 10.49, 21.824], [7.192, 1.523, 19.201], [1.877, 5.243, 21.824], [1.953, 0.181, 19.698], [8.87, 1.359, 23.298], [8.993, 5.719, 16.003], [5.45, 5.451, 19.653], [5.992, 9.814, 14.122], [1.602, 1.343, 14.781], [7.21, 8.213, 13.901], [4.692, 6.055, 15.448], [3.308, 7.608, 15.502], [9.646, 6.163, 12.642], [6.648, 0.514, 17.395], [9.959, 0.623, 15.545], [9.2, 8.133, 13.071], [8.591, 2.872, 15.663], [1.835, 6.269, 15.378], [8.887, 4.14, 13.761], [2.44, 0.057, 12.704], [7.042, 5.672, 13.946], [9.256, 8.011, 15.106], [3.621, 5.371, 17.865], [8.948, 3.98, 17.288], [7.383, 6.916, 15.588], [7.509, 0.468, 14.659], [3.625, 8.172, 17.617], [3.283, 1.747, 15.812]]}, "run_times": ["melt and quench of 2 cells with the learned potential PET-MAD, 64 runs (165 atoms): 2,110 to 6,546 s each on 4 vCPUs (AMD EPYC, Intel Xeon).", "r²SCAN relaxation, 128 runs (165 atoms): 109 to 1,124 s each on 16 vCPUs (AMD EPYC, Intel Xeon).", "HSE06 single point, 4 runs (165 atoms): 453 to 757 s each on 16 vCPUs (AMD EPYC)."]}